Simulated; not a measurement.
{"formula": "Ca2MgCu3", "space_group": "P6_3/mmc", "property": "optical response and colour of a metal", "method": {"name": "r²SCAN", "program": "dft", "known_error": "In our tests on 21 metals, its reflectance near 633 nm missed the measured one by 4 percentage points in the median, but by 19 to 28 in copper, TiN and AuAl₂, and in an earlier test by 38 in VN."}, "notes": ["The spectrum is that of independent particles, without local fields or spin–orbit coupling. The free electrons' damping isn't calculated, but taken as 0.1 eV. The transitions between bands are smeared by 0.1 eV, and their lifetimes, which would smooth peaks and dips, are left out.", "A reflectance is a flat surface's at normal incidence, and the colour is that of its mirror reflection in daylight. They and ε are means over polarisations. The film is free-standing and has that mean ε, and the sunlight is AM1.5G. The sphere is far smaller than the wavelength, and a value for a range is a mean over photon energy.", "r²SCAN puts the filled d bands of Cu too high, so any transitions from them begin too low, in a true metal by some tenths of an eV.", "The lowest plasmon is taken as the first energy at which ε₁ rises through zero with an ε₂ under 2, or under 5 if that zero is sharp. The strongest peak of energy loss can lie far higher. Over 8 eV ε₁ often grazes zero, so the plasmon can be many eV wide, and another zero could have counted. Its energy hasn't been tested against measurement."], "values": {"unscreened_plasma_energy_of_free_electrons_eV": 4.89, "polarisation_of_plasmon_and_onset": "none, as they are those of the mean ε", "lowest_plasmon_eV": 10.65, "interband_onset_eV": null, "reflectance_percent": {"450 nm": 51, "550 nm": 76, "633 nm": 83, "650 nm": 83}, "permittivity_at_633_nm": {"ε1": -14, "ε2": 6.0}, "interband_ε2": {"0.5 eV": 115, "0.75 eV": 67, "1 eV": 34, "1.25 eV": 21, "1.5 eV": 13, "2 eV": 5.3, "3 eV": 5.6, "5 eV": 3.7}, "plasmonic_quality_−ε1/ε2_at_633_nm": 2.4, "colour_CIELAB": {"L*": 90, "a*": -2, "b*": 19, "C*": 19}, "sunlight_absorbed_by_an_opaque_piece_percent": 22, "daylight_through_a_10_nm_film_percent": 51, "width_of_hyperbolic_range_eV": 0.0, "absorption_of_a_small_sphere_in_water_um2_per_um3": {"400 to 700 nm": 36, "700 to 1350 nm": 2.6}, "mean_interband_ε2_from_800_to_2500_nm": 44}, "structure": {"cell": {"a": 5.579, "c": 8.634}, "sites": [["Ca", "4f", "1/3", "2/3", 0.0635], ["Mg", "2a", 0, 0, 0], ["Cu", "6h", 0.8229, 0.6458, 0.25]], "relaxed_in": "r²SCAN", "starting_structure": "a calculated one from the Alexandria database"}, "ground_state": {"method": "r²SCAN", "program": "dft", "energy_above_hull_meV_per_atom": 89, "magnetic_order": "none"}, "notes_on_the_results": {"notes": ["With the transitions between bands, the lowest plasmon lies at 10.65 eV, where the mean ε₁ rises through zero and ε₂, with the free electrons' part, is 0.80.", "Up to 8 eV, the mean ε₂ of the transitions between bands has local peaks of 5.6 at 3.0 eV and 4.5 at 5.3 eV. It is already over 1 at 0.3 eV, the lowest energy that is looked at, so no onset is given. A clear window, in which it stays under 1 just above the plasmon, is looked for only where the plasmon lies under 5 eV.", "At 633 nm, depending on the polarisation, it reflects 84% across c and 81% along c, a contrast of 3 points.", "Between 0.5 and 5 eV, a small sphere of it in water absorbs with its most prominent peak at 4.44 eV, where its cross-section for each volume is 108 μm² per μm³ and ε is −1.9 + 3.2i for the polarisation that absorbs most. The sphere's plasmon needs ε₁ near −3.5 and a small ε₂.", "From 2.83 eV to 2.92 eV, ε₁ is negative for one polarisation and positive for another. But to count as hyperbolic it has to be larger in size than ε₂ in both, and no such range is 0.05 eV wide. Within that stretch it comes nearest at 2.88 eV, where ε is −4.8 + 5.0i across c and 0.25 + 6.2i along c."]}, "run_times": {"this_property": ["r²SCAN single point with independent-particle optics (12 atoms, 320 k-points, 178 bands, k·p interpolation between the k-points): 2.3 min on 4 vCPUs (Intel Xeon)."]}}